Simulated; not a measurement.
{"formula": "SrHfV2O8", "space_group": "C2/m", "property": "lattice thermal conductivity", "of": {"temperature_K": 300}, "method": {"name": "harmonic phonons by finite displacements in r²SCAN", "program": "Our DFT code for the forces and phonopy 4.13 for the interpolation, with our own scripts for the force constants and sums", "known_error": "In our tests of r²SCAN, 11 of 136 crystals with a measured structure had an imaginary mode, and in 7 crystals whose lowest mode was at 20i to 73i cm⁻¹, VASP's lay within 9 cm⁻¹ of it."}, "notes": ["Wavevectors q are in the reciprocal axes of the conventional cell.", "The values leave out spin–orbit coupling.", "The remaining notes are on the crystal's structure and ground state.", "In our tests on thirteen oxides of pentavalent V, the gap in r²SCAN was from 13% narrower than the measured one to 30% wider, and more often wider."], "caution": "Some of these results are doubtful; see the notes after them.", "structure": {"cell": {"a": 8.736, "b": 5.731, "c": 7.344, "beta": 91.18}, "sites": [["Sr", "2a", 0, 0, 0], ["Hf", "2c", 0, 0, 0.5], ["V", "4i", 0.366, 0, 0.7265], ["O", "4i", 0.2307, 0, 0.5578], ["O", "4i", 0.2875, 0, 0.9281], ["O", "8j", 0.025, 0.2449, 0.293]], "relaxed_in": "r²SCAN", "starting_structure": "a calculated one, made by putting other elements into a structure from the Materials Project or the Crystallography Open Database and relaxing it with the learned potential PET-OMat"}, "values": {"conductivity_W_per_m_K": null}, "ground_state": {"method": "r²SCAN", "program": "our DFT code", "energy_above_hull_meV_per_atom": 1, "magnetic_order": "none"}, "notes_on_the_results": {"notes": ["No conductivity was calculated, since the Boltzmann equation needs every phonon to be real.", "There are imaginary modes at 3 of the 6 wavevectors that were calculated. The lowest calculated mode is 34i cm⁻¹ at q = (1, 0, 1/2). It has 69% of its kinetic energy on Sr and 27% on O, and moves the atoms mostly along b. Sr moves furthest. So the crystal would distort at 0 K, unless zero-point motion prevents it. Heat can make such a structure stable, which harmonic phonons can't show."]}, "run_times": {"this_property": ["Our DFT code, r²SCAN single point, 27 runs (12 atoms, 128 k-points): 17 to 32 s each on 4 vCPUs (AMD EPYC), summing to 13 min.", "Our DFT code, r²SCAN single point, 74 runs (24 atoms, 64 k-points): 13 to 21 s each on 16 vCPUs (AMD EPYC), summing to 22 min.", "Our DFT code, r²SCAN DFPT permittivity and Born charges with their ground state (12 atoms, 48 k-points, further k-points of its own for the field's response): 15 s on 16 vCPUs (AMD EPYC).", "phonopy, phonon spectrum and thermal properties from given force constants (12 atoms): 4 s on 4 vCPUs (AMD EPYC).", "phonopy, phonon density of states from given force constants (12 atoms): 2 s on 4 vCPUs (AMD EPYC).", "Together these used 6.8 vCPU-hours."]}}